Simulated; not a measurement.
{"formula": "(O2)AuF6", "space_group": "P-1", "property": "effective masses", "method": {"name": "r²SCAN+rVV10 without spin–orbit coupling or phonons, as the bare bands' conductivity masses, averaged over each edge's carriers at 300 K", "program": "The DFT code and BoltzTraP2 26.3.1"}, "notes": ["A carrier's mass is the harmonic mean over directions.", "The distance to the next band is the least at one k-point, among the states within 0.1 eV of the edge.", "A density-of-states mass is that of one band with both spins which would hold as many carriers.", "Spin–orbit coupling on its heavy atoms can change the masses markedly.", "The moments are held in their order, which a real crystal may have lost at 300 K. Another order, even of nearly the same energy, can halve or double a heavy mass.", "Values are capped at 50 mₑ. A heavier mass is only rough, and the interpolation's noise can make it far too light.", "Coordinates of k are in the reciprocal axes of the conventional cell.", "The remaining notes are on the crystal's structure and ground state.", "r²SCAN+rVV10 can choose the wrong magnetic order, or give one to a crystal that really has none."], "caution": "Some of these results are doubtful; see the notes after them.", "structure": {"cell": {"a": 4.805, "b": 4.874, "c": 5.054, "alpha": 87.35, "beta": 79.67, "gamma": 76.44}, "sites": [["Au", "1a", 0, 0, 0], ["O", "2i", 0.3986, 0.491, 0.4614], ["F", "2i", 0.0601, 0.3057, 0.1867], ["F", "2i", 0.2128, 0.0976, 0.6669], ["F", "2i", 0.3528, 0.7671, 0.0817]], "relaxed_in": "r²SCAN+rVV10", "starting_structure": "a calculated one from the Materials Project"}, "values": {"electron_mass_mₑ": 12, "electron_masses_by_direction_mₑ": {"at 19° from [11−1]": 7.5, "at 18° from [101]": 9.8, "at 23° from the normal to the ac plane": "over 50"}, "electron_density_of_states_mass_mₑ": 8.8, "effective_density_of_conduction_states_at_300_K_per_cm3": 6.6e+20, "conduction_bottom_at": "Γ", "distance_to_the_next_conduction_band_of_its_spin_eV": 2.15, "distance_to_the_conduction_bottom_of_the_other_spin_eV": 0.67, "hole_mass_mₑ": 5.0, "hole_masses_by_direction_mₑ": {"at 2° from b": 2.7, "at 19° from c": 5.3, "at 19° from the normal to the bc plane": 23}, "hole_density_of_states_mass_mₑ": 5.1, "effective_density_of_valence_states_at_300_K_per_cm3": 2.9e+20, "valence_top_at": "zone-boundary point k = (0, 0.5, 0.5)", "distance_to_the_next_valence_band_of_its_spin_eV": 0.14, "distance_to_the_valence_top_of_the_other_spin_eV": 0.03}, "ground_state": {"method": "r²SCAN+rVV10", "program": "dft", "energy_above_hull_meV_per_atom": 5, "magnetic_order": "ferromagnetic", "kind_of_order_is_decided_in_this_method": false}, "notes_on_the_results": {"notes": ["Electrons, whose edge lies at Γ: 7.49 mₑ at 19° from [11−1], 9.78 at 18° from [101] and 52 at 23° from the normal to the ac plane, with a harmonic mean of 11.8. Their density-of-states mass, that of one band with both spins which would hold as many carriers as all their valleys do, is 8.83 mₑ. At the edge's own wavevector, the next band of its spin lies 2.34 eV higher. Among the states within 0.1 eV of the edge, that vertical distance falls to about 2.15 eV. The other spin's edge lies about 0.67 eV higher.", "The gap of these bands, 0.40 eV, is well under HSE06's, 1.74, so their edges may be other states than the real ones, or have other shapes.", "The remaining notes are on the crystal's structure and ground state.", "Started from a learned potential's guess instead, DFT relaxes the crystal into another form, with space group P-1 and 12.65 Å³ per atom, which is 5 meV per atom lower.", "The crystal lies 5 meV per atom above another structure of this formula, one from the Materials Project in space group P-1 too, with much the same sites.", "The magnetic order is undecided, since the lowest states are too close to rank with confidence.", "The gap depends on the order: in r²SCAN+rVV10 and on the same k-points, another state, with opposed spins and no net moment, has a gap that is 0.06 eV wider.", "In r²SCAN+rVV10, a gap as narrow as this crystal's is often half the real one, or less."], "on_the_method": {"known_error": "We have no test on magnets or on crystals of molecules or on bands as narrow as its electrons' and holes', whose masses depend strongly on the functional, and whose real carriers often hop as small polarons."}}, "run_times": {"this_property": ["r²SCAN+rVV10 single point with band energies, 4 runs (9 atoms, 384 k-points, spin-polarised): from 17 s (bands at 253 k-points) to 25 s (bands at 320 k-points) on 16 vCPUs (AMD EPYC), summing to 86 s.", "BoltzTraP2, band interpolation and Boltzmann transport (9 atoms, 6 bands, 508 irreducible k-points): 7 s on 4 vCPUs (AMD EPYC).", "Together these used 23 vCPU-minutes."]}}